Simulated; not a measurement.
{"formula": "Tl3Mn2PdCl9", "space_group": "P-3m1", "property": "band gap", "method": {"name": "HSE06, without phonons or spin–orbit coupling", "program": "dft", "known_error": "In our tests on 44 magnetic insulators of 3d metals, HSE06 missed the measured gap, mostly an edge of absorption, by 0.7 eV on average, and was usually too wide."}, "notes": ["Whether the gap is direct is judged in the zone of the magnetic cell, which is twice as large as the crystal's primitive cell and folds its bands.", "Spin–orbit coupling, which is left out, may narrow this gap.", "In our tests on 202 insulators with thallium, it took 0.15 eV off the gap in the median, and up to 1.0.", "The remaining notes are on the crystal's structure and ground state.", "r²SCAN+U+rVV10 can choose the wrong magnetic order, or give one to a crystal that really has none."], "values": {"band_gap_eV": 2.27, "gap_type": "direct", "least_direct_gap_eV": 2.27, "band_gap_with_spin_orbit_eV": null, "sizes_of_the_largest_moments_within_atomic_spheres_μB": {"Mn": 4.37, "Pd": 1.21}}, "structure": {"cell": {"a": 7.022, "c": 8.599}, "sites": [["Tl", "1a", 0, 0, 0], ["Tl", "2d", "1/3", "2/3", 0.3392], ["Mn", "2d", "1/3", "2/3", 0.8327], ["Pd", "1b", 0, 0, 0.5], ["Cl", "3e", 0.5, 0, 0], ["Cl", "6i", 0.1675, 0.8325, 0.6677]], "relaxed_in": "r²SCAN+U+rVV10 (U = 1.7 eV on Mn)", "starting_structure": "a calculated one from the Alexandria database"}, "ground_state": {"method": "r²SCAN+U+rVV10", "program": "dft", "energy_above_hull_meV_per_atom": 27, "band_gap_eV": 1.2, "band_gap_with_spin_orbit_eV": 1.18, "magnetic_order": "antiferromagnetic"}, "notes_on_the_results": {"notes": ["HSE06 with spin–orbit coupling isn't set up here for magnets. The change that the coupling makes in r²SCAN+U+rVV10 would leave a gap of 2.25 eV, but what it does to this partly filled shell there needn't hold in HSE06."]}, "run_times": {"this_property": ["HSE06 single point with band energies (30 atoms, 9 k-points, bands at 4 k-points, spin-polarised): 1.7 min on 32 vCPUs (Intel Xeon)."]}}